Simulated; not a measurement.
{"series": "Cu adatoms on faces of Nb", "what_changes": "the face", "about": "These values are gathered from the members' own records, and the series may have further members that aren't given here. A pair of members is compared in the methods that have both. The methods disagree on it if two put it in opposite orders, each by more than any stated margin, and it's otherwise too close to tell if one is within that margin. Signs are counted likewise. A percentage is null where the mean size is within the margin. Agreement between methods doesn't show that they're right.", "quantities": [{"quantity": "barrier for hopping, in the easiest direction, in eV", "methods_and_checks": ["Plane-wave PAW in the DFT code. Sites and paths were searched on a learned potential that was corrected to each member's first method, and were converged in every semilocal one, while any hybrid's values are single points. A barrier for hopping is the highest saddle on the lowest route that was found from the adatom's lowest site to a copy of it, less that site's energy. On flat faces, mostly of metals, r²SCAN+rVV10's barriers have a median error of 26% against 87 measurements, which misses our mark of 20%."], "members": [{"member": "Nb(100)", "r²SCAN+rVV10": 0.725, "PBEsol": 0.749, "RPBE": 0.541}, {"member": "Nb(110)", "r²SCAN+rVV10": 0.256, "PBEsol": 0.276, "RPBE": 0.234}], "agreement": {"margin": 0.02, "all methods": {"on_each_member's_sign": {"agree": 2, "disagree": 0}, "on_each_pair's_order": {"agree": 1, "disagree": 0}}, "PBEsol against r²SCAN+rVV10": {"on_each_member's_sign": {"agree": 2, "disagree": 0}, "on_each_pair's_order": {"agree": 1, "disagree": 0}, "mean_difference": 0.022, "mean_absolute_difference_as_percent_of_the_mean_size": 4.5, "mean_absolute_difference_in_changes_between_members_as_percent_of_their_mean_size": 0.9}, "RPBE against r²SCAN+rVV10": {"on_each_member's_sign": {"agree": 2, "disagree": 0}, "on_each_pair's_order": {"agree": 1, "disagree": 0}, "mean_difference": -0.103, "mean_absolute_difference_as_percent_of_the_mean_size": 21.0, "mean_absolute_difference_in_changes_between_members_as_percent_of_their_mean_size": 34.5}}}, {"quantity": "adsorption energy, in eV", "methods_and_checks": ["Plane-wave PAW in the DFT code. Sites and paths were searched on a learned potential that was corrected to each member's first method, and were converged in every semilocal one, while any hybrid's values are single points. An adsorption energy is from the clean slab and the free atom, and is negative where the atom binds. Against 26 measured adsorption energies of metal atoms, nearly all on metals, r²SCAN+rVV10's median error is 26% (0.53 eV; always guessing the measured median gives 15%), and it binds too strongly in 21. That misses our mark of 10%."], "members": [{"member": "Nb(100)", "r²SCAN+rVV10": -3.906, "PBEsol": -3.943, "RPBE": -3.083}, {"member": "Nb(110)", "r²SCAN+rVV10": -3.748, "PBEsol": -3.708, "RPBE": -2.979}], "agreement": {"margin": 0.02, "all methods": {"on_each_member's_sign": {"agree": 2, "disagree": 0}, "on_each_pair's_order": {"agree": 1, "disagree": 0}}, "PBEsol against r²SCAN+rVV10": {"on_each_member's_sign": {"agree": 2, "disagree": 0}, "on_each_pair's_order": {"agree": 1, "disagree": 0}, "mean_difference": 0.0015, "mean_absolute_difference_as_percent_of_the_mean_size": 1.0, "mean_absolute_difference_in_changes_between_members_as_percent_of_their_mean_size": 48.7}, "RPBE against r²SCAN+rVV10": {"on_each_member's_sign": {"agree": 2, "disagree": 0}, "on_each_pair's_order": {"agree": 1, "disagree": 0}, "mean_difference": 0.796, "mean_absolute_difference_as_percent_of_the_mean_size": 20.8, "mean_absolute_difference_in_changes_between_members_as_percent_of_their_mean_size": 34.2}}}]}